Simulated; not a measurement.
{"formula": "Ag7Se3S", "space_group": "Cm", "property": "relaxed structure and formation energy", "method": {"name": "r²SCAN", "program": "dft", "known_error": "On compounds other than oxides and halides in our tests, it missed measured formation enthalpies by 0.06 eV per atom and volumes by 1.6% on average. Its competing phases and elements may have used any of our builds. Put on one zero, their energies agreed within 0.13 meV per atom in nine of ten, but about one magnetic run in fifty ended in another state."}, "notes": ["A learned potential took the relaxation's first steps, and DFT finished it. No distortion of lower symmetry was looked for, except any that an order of spins or orbitals brings, so the crystal may be unstable against one.", "The hull is built from a list of measured and predicted phases of these elements, in the same method. Most of those were relaxed by a learned potential and then loosely by DFT, which in a few left the potential's cell as it was.", "In our tests the cohesive energies of 22 transition metals missed by 0.4 eV per atom on average, and a compound carries its elements' errors in proportion.", "The states at the Fermi level are averaged over about 0.1 eV.", "A label such as Ag1 counts that element's sites, in the structure's order.", "The formation energy is relative to fcc Ag, trigonal Se and orthorhombic S₈.", "Our list of phases has no other structure of this formula, so none was compared."], "structure": {"cell": {"a": 9.103, "b": 8.173, "c": 7.761, "beta": 122.89}, "sites": [["Ag", "2a", 0, 0, 0], ["Ag", "2a", 0.1001, 0, 0.4377], ["Ag", "2a", 0.4857, 0, 0.0657], ["Ag", "4b", 0.2932, 0.3064, 0.1258], ["Ag", "4b", 0.4735, 0.2452, 0.5966], ["Se", "2a", 0.3199, 0, 0.3209], ["Se", "4b", 0.312, 0.2387, 0.8101], ["S", "2a", 0.7885, 0, 0.3774]], "relaxed_in": "r²SCAN", "before_relaxation": {"source": "a calculated one from the Alexandria database", "space_group": "Cm", "cell": {"a": 9.249, "b": 8.256, "c": 7.78, "beta": 123.26}, "sites": [["Ag", "2a", 0, 0, 0], ["Ag", "2a", 0.1047, 0, 0.4416], ["Ag", "2a", 0.4881, 0, 0.0685], ["Ag", "4b", 0.2973, 0.3034, 0.1284], ["Ag", "4b", 0.4771, 0.2455, 0.6011], ["Se", "2a", 0.3217, 0, 0.3222], ["Se", "4b", 0.3142, 0.2377, 0.8092], ["S", "2a", 0.7929, 0, 0.3776]]}}, "values": {"formation_energy_eV_per_atom": -0.084, "energy_above_hull_meV_per_atom": 43, "cohesive_energy_eV_per_atom": 2.87, "band_gap_eV": 0.0, "states_at_fermi_level_per_eV_per_atom": 0.38, "unenhanced_sommerfeld_coefficient_mJ_per_K2_per_mol_of_atoms": 0.88, "density_g_per_cm3": 7.01, "volume_Å3_per_atom": 22.04, "magnetic_order": "none", "dimensions_of_bonding": 3, "is_polar": true, "nearest_neighbours_Å": {"Ag–S": 2.49, "Ag–Se": 2.59}, "neighbours": {"Ag1": "3 Se (1 at 2.61 and 2 at 2.63 Å) and 3 Ag at 3.00 Å", "Ag2": "3 Se (1 at 2.61 and 2 at 3.13 Å), 1 S at 2.61 Å and 5 Ag (2 at 2.95, 2 at 2.97 and 1 at 3.00 Å)", "Ag3": "1 S at 2.49 Å, 3 Se (2 at 2.61 and 1 at 3.07 Å) and 4 Ag (2 at 3.02 and 2 at 3.23 Å)", "Ag4": "1 S at 2.53 Å, 2 Se at 2.61 and 2.87 Å and 6 Ag at 2.97 to 3.23 Å", "Ag5": "3 Se (1 at 2.59, 1 at 2.70 and 1 at 2.75 Å), 1 S at 2.64 Å and 2 Ag at 2.95 and 3.13 Å [AgSe₃S tetrahedron, angles 92 to 120°]", "Se1": "7 Ag at 2.61 to 3.07 Å", "Se2": "6 Ag (5 at 2.59 to 2.75 and 1 at 3.13 Å)", "S": "6 Ag at 2.49 to 2.64 Å"}, "lowest_mixture_of_other_formulas": [{"formula": "Ag2Se", "space_group": "P2_12_12_1", "share_of_atoms": 0.818, "formation_energy_eV_per_atom": -0.132, "structure_is_from": "the Materials Project"}, {"formula": "AgS2", "space_group": "Pa-3", "share_of_atoms": 0.091, "formation_energy_eV_per_atom": -0.08, "structure_is_by_analogy": true}, {"formula": "Ag2S", "space_group": "Cmcm", "share_of_atoms": 0.091, "formation_energy_eV_per_atom": -0.125, "structure_is_from": "the Materials Project"}], "energy_above_that_mixture_meV_per_atom": 43}, "notes_on_the_results": {"notes": ["Through its 2 to 3 Se and 0 to 1 S, each Ag shares edges with 0 to 5 Ag, and corners with 11 to 16 Ag (Ag–Se/S–Ag 70 to 164°).", "The relaxed crystal is itself among the listed phases, one from Alexandria.", "No lower state came from starting with parallel spins."]}, "run_times": {"relaxation_and_ground_state": ["The learned potential PET-MAD, first guess at the structure, which DFT may not use (11 atoms): 17 s on 4 vCPUs (AMD EPYC).", "r²SCAN single point, 2 runs (11 atoms): 26 s (147 k-points, light settings) and 31 s (36 k-points, spin-polarised) on 4 vCPUs (AMD EPYC).", "r²SCAN single point, 3 runs (11 atoms): from 13 s (147 k-points, spin-polarised, light settings) to 25 s (384 k-points) on 16 vCPUs (AMD EPYC), summing to 53 s.", "r²SCAN relaxation (11 atoms, 144 k-points, 8 steps): 31 s on 16 vCPUs (AMD EPYC).", "r²SCAN single point with band energies (11 atoms, 175 k-points, bands at 284 k-points): 35 s on 16 vCPUs (AMD EPYC).", "Together these used 37 vCPU-minutes."]}}